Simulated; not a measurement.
{"what": "The passage of one Ne atom from the gas through graphene with a six-atom hole (one ring) whose 6 rim atoms are replaced by O.", "series": ["Gases through graphene with a six-atom hole (one ring) whose 6 rim atoms are replaced by O (the gas changes)", "Ne through openings in graphene (the opening changes)"], "method": "Plane-wave PAW DFT in VASP 6.6.1, with Gaussian smearing of 0.05 eV, and a correction of the energy for the cell's dipole. Structures, and every value that names no other method, are from r²SCAN+rVV10 on a shifted 2×2 k-mesh, at its own lattice constant. Structures, paths and vibrations are on quicker settings (450 eV, coarser grids and softer datasets), and the values under energies are single points at 500 eV. At each minimum and top the next lower total moment was tried too. So was the next higher, if the free guest and the empty sheet have that much, if moments were opposed, or if the gap for turning a spin was under 1.2 eV. Where a low-lying state had two or more unpaired electrons on separate atoms, one start with those opposed was tried as well. The values of HSE06+D3(BJ), rev-vdW-DF2, RPBE+D3(0) are single points at those structures, from r²SCAN+rVV10's lowest spin state and any of another total within 0.4 eV, and not their own minima or saddles. D3 is added by the library dftd3, with no three-body term. Each value under energies includes the change that r²SCAN+rVV10 gave on a shifted 4×4 k-mesh. The periodic cell is neutral, with one guest, and the sheet free-standing, with no substrate or field. Spin is collinear, with no spin–orbit coupling. Energies are static, with no zero-point or thermal terms, except where they say so.", "search": "The learned potential PET-MAD-S 1.6 proposed the structures. It relaxed the gas from 36 random places and turns within the sheet, each at a fixed height and within 3.0 Å of the defect's middle, and from ten above it. From 1 of the lowest of those in which the gas and the sheet stayed whole, it pulled the gas out to both sides, which gave 1 whole way through. r²SCAN+rVV10 followed the lowest from end to end, by our own optimiser: each image was relaxed across the path, with a spring to its proposed place, and the saddles of any highest humps were then converged with no spring. A saddle's order was tested only in the gas's own vibrations. Minima were relaxed in r²SCAN+rVV10 with every atom free and the cell fixed. No way was tried on which the gas comes out in pieces or changes atoms with the sheet, and reactions weren't searched for, so a lower route or minimum may exist.", "lab_check": "This kind missed four of its five marks against measurements, in r²SCAN+rVV10, one of them only for want of two rates. The barriers out of bilayer silica's cage for Ar, Kr and Xe are 1% under, 11% over and 22% over those that we infer from release temperatures on Ru (Zhong et al., Adv. Funct. Mater. 29, 1806583), so their rise from Ar to Xe is 57% too steep. Ten wells on graphene are 19% deeper in all than values scaled from graphite's, and neon's twice as deep. Three wells' heights are within 4%. Of twelve measured limits on rates through perfect sheets, ten are met, and for two we have no rate. We found no measured barrier for a known vacancy, boundary or hole, so those are unchecked.", "known_errors": "The search can miss a lower path or minimum. Eight random cases were searched again, harder and from another seed: seven gave the same within 2 meV, and one a top 16% higher. In cells 1.8 times as large, three cases on graphene and h-BN had tops and wells within 7%. The other functionals are at the main one's lattice constant, so part of their spread is strain. In graphene and h-BN, RPBE gains about 0.8 eV for each Å by which the sheet's bonds lengthen in all, which can be most of a low barrier, and rev-vdW-DF2 a third of that. On the chalcogenides that turns the relaxations' noise into up to 0.01 eV, or all of helium's well. ", "definitions": "Energies count from the free, relaxed gas and the empty sheet, unless they say otherwise. The path runs from above the sheet to below it. A height is that of the gas's centre of mass over the sheet's middle plane, as that lies about the opening. A well is a minimum in which the gas is whole, and none of its atoms lies within 1.2 times their covalent radii's sum of one of the sheet's. A minimum that fails that test counts as bonded, but for a noble gas's. The energy that is simply called the well's is that of the lowest before the path's first hump, or where the faces are alike, of any deeper one after its last, whose mirror image would come first. One within the opening is any between the first and last humps, and can lie outside the sheet. The contacts are the shortest, and the tightest for the atoms' covalent radii, and needn't be whole shells. An element's widening is the mean move, away from the gas and within the sheet's plane, of its atom that is nearest to the gas and any up to 0.3 Å further.", "empty_sheet": {"cell": "C60O6", "lattice_constant_A": 2.456, "faces_are_alike": true, "widest_straight_channel_radius_to_the_nuclei_A": 2.82, "buckling_A": 0.0, "cell_moment_muB": 0, "about": "It was relaxed from the lowest form that an earlier search, in our DFT code, had found from starts near the plain cut. One whose atoms have hopped to other sites could be lower.", "largest_move_as_the_opening_relaxed_A": 0.04}, "free_gas": {"moment_muB": 0}, "outcome": "In r²SCAN+rVV10 the top lies under the free gas, so it's a barrier only to a molecule that has settled in a well.", "energies": {"top_over_the_free_gas_eV": {"r²SCAN+rVV10": -0.04, "HSE06+D3(BJ)": 0.032, "rev-vdW-DF2": 0.031, "RPBE+D3(0)": 0.063}, "well_over_the_free_gas_eV": {"r²SCAN+rVV10": -0.079, "HSE06+D3(BJ)": -0.04, "rev-vdW-DF2": -0.048, "RPBE+D3(0)": -0.045}, "top_over_the_well_eV": {"r²SCAN+rVV10": 0.039, "HSE06+D3(BJ)": 0.072, "rev-vdW-DF2": 0.078, "RPBE+D3(0)": 0.107}}, "agreement": {"top_over_the_free_gas": "The 4 functionals span 0.10 eV (258% of r²SCAN+rVV10's value), and differ in sign.", "well_over_the_free_gas": "The 4 functionals span 0.039 eV (49% of r²SCAN+rVV10's value), and agree on the sign."}, "the_gas's_vibrations_per_cm": {"about": "Harmonic, with the sheet held still, and negative where imaginary. Those under about 100 are within the noise.", "at_the_top": [96, 120], "along_the_path": -34}, "what_zero_point_energy_would_add_to_the_top_eV": 0.013, "well_before_the_top": {"height_A": 1.33, "from_the_axis_A": 0.01, "closest_contacts_A": ["Ne to O 3.12", "Ne to O 3.12", "Ne to O 3.12", "Ne to O 3.12", "Ne to O 3.13", "Ne to O 3.13"], "bader_charge_e": -0.01, "largest_move_of_a_sheet_atom_A": 0.0, "cell_moment_muB": 0}, "top_of_the_path": {"height_A": -0.01, "from_the_axis_A": 0.0, "closest_contacts_A": ["Ne to O 2.83", "Ne to O 2.83", "Ne to O 2.83", "Ne to O 2.83", "Ne to O 2.83", "Ne to O 2.83"], "bader_charge_e": -0.01, "widening_A": {"O": 0.0}, "largest_move_of_a_sheet_atom_A": 0.0, "cell_moment_muB": 0, "energy_of_deforming_the_sheet_alone_eV": 0.0}, "path": {"about": "In r²SCAN+rVV10 on the quicker settings and the coarser mesh, with the smearing's entropy. Here energies count from the first image, in which the gas is already near the sheet, at about -0.02 eV from the free gas. The images include the saddles that were climbed. The others are only roughly relaxed, on springs, and can lie a few per cent over those. Of two humps that mirror each other only one was climbed.", "images_height_A": [3.0, 2.45, 1.91, 1.36, 0.82, -0.01, -0.82, -1.36, -1.91, -2.45, -3.0], "images_eV": [0.0, -0.02, -0.04, -0.05, -0.04, -0.01, -0.04, -0.05, -0.04, -0.02, 0.0], "saddles": [{"height_A": -0.01, "eV": -0.01}]}, "structures": {"about": "Cartesian positions in Å, from r²SCAN+rVV10, of the guest and then of 24 of the sheet's atoms about its way.", "cell": [[14.737, 0.0, 0.0], [-7.368, 12.762, 0.0], [0.0, 0.0, 14.0]], "empty": ["C -1.21 3.51 0.00", "O 0.00 2.82 0.00", "C 2.43 -2.81 0.00", "C 3.66 -3.53 0.00", "O 2.45 -1.41 0.00", "O 2.45 1.41 0.00", "C 3.65 0.70 0.00", "C 1.21 3.51 0.00", "C 2.43 2.81 0.00", "C 1.23 4.94 0.00", "C 3.65 -0.70 0.00", "C 4.89 -1.40 0.00", "C 4.89 1.40 0.00", "C 3.66 3.53 0.00", "C -3.65 0.70 0.00", "C -1.23 -4.94 0.00", "C -2.43 -2.81 0.00", "C -1.21 -3.51 0.00", "C -3.65 -0.70 0.00", "O -2.45 -1.41 0.00", "O -2.45 1.41 0.00", "C -2.43 2.81 0.00", "O 0.00 -2.82 0.00", "C 1.21 -3.51 0.00"], "well_before_the_top": ["Ne -0.01 0.00 1.33", "C -1.21 3.51 0.00", "O 0.00 2.82 0.00", "C 2.43 -2.81 0.00", "C 3.66 -3.53 0.00", "O 2.45 -1.41 0.00", "O 2.45 1.41 0.00", "C 3.65 0.70 0.00", "C 1.21 3.51 0.00", "C 2.43 2.81 0.00", "C 1.23 4.94 0.00", "C 3.65 -0.70 0.00", "C 4.89 -1.40 0.00", "C 4.89 1.40 0.00", "C 3.66 3.53 0.00", "C -3.65 0.70 0.00", "C -1.23 -4.94 0.00", "C -2.43 -2.81 0.00", "C -1.21 -3.51 0.00", "C -3.65 -0.70 0.00", "O -2.45 -1.41 0.00", "O -2.45 1.41 0.00", "C -2.43 2.81 0.00", "O 0.00 -2.82 0.00", "C 1.21 -3.51 0.00"], "top_of_the_path": ["Ne 0.00 0.00 -0.01", "C -1.21 3.51 0.00", "O 0.00 2.83 0.00", "C 2.43 -2.81 0.00", "C 3.66 -3.53 0.00", "O 2.45 -1.41 0.00", "O 2.45 1.41 0.00", "C 3.65 0.70 0.00", "C 1.21 3.51 0.00", "C 2.43 2.81 0.00", "C 1.23 4.94 0.00", "C 3.65 -0.70 0.00", "C 4.89 -1.40 0.00", "C 4.89 1.40 0.00", "C 3.66 3.53 0.00", "C -3.65 0.70 0.00", "C -1.23 -4.94 0.00", "C -2.43 -2.81 0.00", "C -1.21 -3.51 0.00", "C -3.65 -0.70 0.00", "O -2.45 -1.41 0.00", "O -2.45 1.41 0.00", "C -2.43 2.81 0.00", "O 0.00 -2.83 0.00", "C 1.21 -3.51 0.00"]}, "run_times": ["r²SCAN+rVV10 relaxations of the perfect sheet's unit in VASP, at eight lattice constants (2 atoms): 292 s on 8 vCPUs (AMD EPYC).", "r²SCAN+rVV10 relaxation in VASP, with any trials of other spin states, 5 runs (66 to 67 atoms): 544 to 1,284 s each on 16 vCPUs (AMD EPYC, Intel Xeon).", "a search for resting places and paths, by the learned potential PET-MAD-S 1.6 (67 atoms): 219 s on 8 vCPUs (AMD EPYC).", "r²SCAN+rVV10 relaxation of one image across its path, in VASP, 12 runs (67 atoms): 231 to 408 s each on 16 vCPUs (AMD EPYC, Intel Xeon).", "r²SCAN+rVV10 search for a saddle in VASP, with the guest's vibrations and any trials of other spin states there (67 atoms): 2,139 s on 16 vCPUs (AMD EPYC).", "single points in VASP, with any trials of other spin states, by r²SCAN+rVV10, rev-vdW-DF2, RPBE+D3(0), 3 runs (66 to 67 atoms): 2,938 to 4,057 s each on 16 vCPUs (AMD EPYC, Intel Xeon).", "single points in VASP, with any trials of other spin states, by r²SCAN+rVV10, HSE06+D3(BJ), 3 runs (66 to 67 atoms): 1,606 to 2,698 s each on 32 vCPUs (AMD EPYC, Intel Xeon).", "single points in VASP, with any trials of other spin states, by r²SCAN+rVV10 (66 atoms): 573 s on 16 vCPUs (AMD EPYC).", "single points in VASP, with any trials of other spin states, by r²SCAN+rVV10, rev-vdW-DF2, RPBE+D3(0) (1 atoms): 257 s on 8 vCPUs (AMD EPYC).", "single points in VASP, with any trials of other spin states, by r²SCAN+rVV10, HSE06+D3(BJ) (1 atoms): 100 s on 8 vCPUs (AMD EPYC).", "single points in VASP, with any trials of other spin states, by r²SCAN+rVV10 (1 atoms): 58 s on 8 vCPUs (AMD EPYC)."]}